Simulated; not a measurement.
{"formula": "LiSrPuBr6", "space_group": "P-31c", "property": "relaxed structure and formation energy", "method": {"name": "r²SCAN+rVV10", "program": "dft", "known_error": "On compounds of Pa to Cm in our tests, with or without rVV10, it missed over 50 measured formation enthalpies by 0.07 to 0.08 eV per atom and 147 volumes by 2.2% on average."}, "notes": ["A learned potential took the relaxation's first steps, and DFT finished it. No distortion of lower symmetry was looked for, except any that an order of spins or orbitals brings, so the crystal may be unstable against one.", "The values with spin–orbit coupling rest on a further run, with no atom moved and the spins started along c. All the others leave it out. With Pa to Cm we haven't tested the coupling's effect on the formation energy against measurement, and it can differ much between functionals and between programs.", "The hull is built from a list of measured and predicted phases of these elements, in the same method. Most of those were relaxed by a learned potential and then loosely by DFT, which in a few left the potential's cell as it was.", "In our tests the cohesive energies of Th to Cm missed by up to 1 eV per atom.", "The density takes Pu's mass number as 244.", "Our list of phases has no other structure of this formula, so none was compared.", "A partly filled 5f shell has several states in r²SCAN, and a calculation can end in one that is up to 0.1 eV per atom above the lowest, with another gap and another ranking of the magnetic orders.", "The moments on plutonium are the spins alone, without the orbital moment, which opposes the spin and is usually as large or larger. The real moments on plutonium, and their order, may be quite different, or they may vanish. With five 5f electrons plutonium's real moment is about 1 μB at most, and with six it is zero, so a larger spin here doesn't mean a larger real moment.", "Plutonium has no stable isotope, so this crystal is radioactive.", "With spin–orbit coupling a gap in r²SCAN+rVV10 is usually too narrow, so it needn't be nearer the real one than the gap without.", "r²SCAN+rVV10 can choose the wrong magnetic order, or give one to a crystal that really has none."], "caution": "Some of these results are doubtful; see the notes after them.", "values": {"formation_energy_eV_per_atom": -2.015, "energy_above_hull_meV_per_atom": 42, "cohesive_energy_eV_per_atom": 3.81, "band_gap_eV": 1.1, "gap_is_direct": true, "least_direct_gap_eV": 1.1, "density_g_per_cm3": 4.68, "volume_Å3_per_atom": 32.25, "magnetic_order": "ferromagnetic", "kind_of_order_is_decided_in_this_method": false, "net_moment_μB_per_formula_unit": 5.0, "formation_energy_with_spin_orbit_eV_per_atom": -2.002, "band_gap_with_spin_orbit_eV": 0.95, "dimensions_of_bonding": 3, "is_polar": false, "nearest_neighbours_Å": {"Li–Br": 2.74, "Pu–Br": 2.87, "Sr–Br": 3.04}, "neighbours": {"Li": "6 Br at 2.74 Å [LiBr₆ octahedron]", "Sr": "6 Br at 3.04 Å [SrBr₆ octahedron]", "Pu": "6 Br at 2.87 Å [PuBr₆ octahedron, angles 83 to 93°]", "Br": "1 Li at 2.74 Å, 1 Pu at 2.87 Å and 1 Sr at 3.04 Å"}, "lowest_mixture_of_other_formulas": [{"formula": "LiSrBr3", "space_group": "Pnma", "share_of_atoms": 0.556, "formation_energy_eV_per_atom": -2.155, "structure_is_from": "our own calculations"}, {"formula": "PuBr3", "space_group": "C2/m", "share_of_atoms": 0.444, "formation_energy_eV_per_atom": -1.936, "structure_is_from": "the Materials Project"}], "energy_above_that_mixture_meV_per_atom": 42}, "structure": {"cell": {"a": 7.134, "c": 13.171}, "sites": [["Li", "2c", "1/3", "2/3", 0.25], ["Sr", "2b", 0, 0, 0], ["Pu", "2d", "2/3", "1/3", 0.25], ["Br", "12i", 0.0146, 0.3606, 0.1293]], "relaxed_in": "r²SCAN+rVV10", "before_relaxation": {"source": "a calculated one from the Alexandria database", "space_group": "P-31c", "cell": {"a": 7.236, "c": 13.429}, "sites": [["Li", "2c", "1/3", "2/3", 0.25], ["Sr", "2b", 0, 0, 0], ["Pu", "2d", "2/3", "1/3", 0.25], ["Br", "12i", 0.0104, 0.3566, 0.1317]]}}, "notes_on_the_results": {"notes": ["The lowest orders that were compared lie within 1 meV per magnetic atom of each other, so in this method the crystal would order only below about 10 K, if at all, unless other pairs of spins couple more strongly.", "Through its 6 Br, Li shares edges with 3 Pu, and corners with 6 Sr. Through its 6 Br, Sr shares corners with 6 Li and 6 Pu. Through its 6 Br, Pu shares edges with 3 Li, and corners with 6 Sr.", "The formation energy is relative to bcc Li, fcc Sr (ferromagnetic in r²SCAN+rVV10, unlike the real metal; the moments lower that metal by about 8 meV per Sr atom), distorted δ-Pu (not its usual form, antiferromagnetic in r²SCAN+rVV10, unlike the real metal) and solid Br₂.", "The magnetic order is undecided, since the lowest states are too close to rank with confidence.", "A distortion to a lower symmetry strains the crystal by up to 0.5%, which is averaged out in the structure that is given.", "The band gap is direct, at M. Both edges of the gap belong to the majority spin. The valence bands are as high at L, to within 0.01 eV. r²SCAN puts the filled 5f levels of plutonium too high and the empty ones too low, so the real gap may be much wider than r²SCAN's, as it was by 1.5 to 2 eV in our tests of three dioxides."]}, "run_times": {"relaxation_and_ground_state": ["The learned potential PET-OMat, first guess at the structure, which DFT may not use (18 atoms): 9 s on 4 vCPUs (AMD EPYC).", "r²SCAN+rVV10 single point, 22 runs (spin-polarised): from 25 s (18 atoms, 4×4×4 k-mesh, light settings) to 4.4 min (36 atoms, 45 k-points) on 16 vCPUs, summing to 33 min.", "r²SCAN+rVV10 relaxation, 3 runs (spin-polarised): from 4.7 min (18 atoms, 75 k-points, 6 steps) to 7.5 min (36 atoms, 8 k-points, 6 steps) on 16 vCPUs (Intel Xeon), summing to 17 min.", "r²SCAN+rVV10 single point with band energies, 3 runs (18 atoms, spin-polarised): from 57 s (12 k-points, bands at 15 k-points) to 3.3 min (75 k-points, bands at 41 k-points) on 16 vCPUs (Intel Xeon), summing to 6.1 min.", "r²SCAN+rVV10+SOC single point with band energies, 2 runs (18 atoms, 12 k-points): 5.0 min (bands at 15 k-points) and 14 min (with a search for the band edges over many further k-points) on 16 vCPUs (Intel Xeon).", "Together these used 20 vCPU-hours."]}}